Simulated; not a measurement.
{"formula": "Ba4Zr3O10", "space_group": "I4/mmm", "property": "point defect", "of": {"defect": "Zr on Ba's site", "site": ["Ba", "4e", 0, 0, 0.2963]}, "method": {"name": "HSE06 supercell at one k-point, with the atoms held where r²SCAN left them after a search in PBEsol, and corrected for its size", "program": "VASP 6.6.1, with our DFT code for the band gap and the permittivities, and pydefect 0.10.1 for the correction", "known_error": "This sort of defect wasn't checked systematically, but donors' levels deeper than 0.1 eV were 0.3 eV from measured ones on average, and anion vacancies' 0.5 eV."}, "notes": ["VASP then ran HSE06 on four of the defect's structures and on the perfect cell, with the atoms held. Those are the states that were stable in r²SCAN or might become so, with any other spin that lay lowest in PBEsol but that neither of the two could hold, and the hybrid hasn't tested any other charge. The valence-band top is the perfect cell's highest level, moved by r²SCAN's step from its k-point to the true top, and the gap of 4.7 eV is HSE06's by our DFT code.", "Each charge's spin was chosen at a k-point that splits degenerate levels, and in PBEsol unless another came close there, so a higher one may be the true one. Only the nearest neighbours are listed, so longer bonds may be left out.", "The remaining notes are on the crystal's structure and ground state.", "The gap in r²SCAN is typically 20 to 30% too narrow, by our tests."], "caution": "Some of these results are doubtful; see the notes after them.", "structure": {"cell": {"a": 4.204, "c": 30.258}, "sites": [["Ba", "4e", 0, 0, 0.2963], ["Ba", "4e", 0, 0, 0.4311], ["Zr", "2a", 0, 0, 0], ["Zr", "4e", 0, 0, 0.1399], ["O", "4c", 0, 0.5, 0], ["O", "4e", 0, 0, 0.0695], ["O", "4e", 0, 0, 0.2089], ["O", "8g", 0, 0.5, 0.139]], "relaxed_in": "r²SCAN", "starting_structure": "a calculated one from the Alexandria database"}, "values": {"host_band_gap_eV": 4.69, "stable_charges": [2, 0], "further_charges_may_be_stable": true, "transition_levels": [{"charges": "+2/0", "above_valence_band_eV": 4.5, "below_conduction_band_eV": 0.18}]}, "ground_state": {"method": "r²SCAN", "program": "our DFT code", "energy_above_hull_meV_per_atom": 0, "magnetic_order": "none"}, "notes_on_the_results": {"notes": ["Charges from +2 to 0 were calculated, in a supercell of 85 atoms whose images lie 9.4 Å apart. There, at one mean-value k-point, away from Γ, VASP relaxed 14 defect structures with PBEsol, and then, with r²SCAN, the best at each charge that the defect held. A relaxation stops, often at its first step in the second functional, once it is predicted to gain under 4 meV more in the first or 8 meV in the second, and that gain is counted. One that runs out of steps may have up to 50 meV left. The size correction (after Kumagai and Oba) uses a static permittivity of 28 to 47 by axis. Of two sites it is on the one that is lowest at a charge of +2, by 1.52 eV in PBEsol. Its other charges were started only there, and on another site its levels may differ.", "As the Fermi level rises through the gap, the defect's charge goes from +2 to 0. (+2/0) lies 4.50 eV above the valence-band top and 0.18 eV below the conduction-band bottom. It takes more than one electron at once, but there the charge +1 lies 0.01 eV higher, so near that a negative U isn't shown. No negative state was found to be stable in the gap.", "Counting from the valence-band top, the study from r²SCAN's energies, in the same gap, has (+2/0) at 4.56 eV.", "At a charge of +2, it has 5 O at 1.96 to 2.18 Å, where Ba had 9 O at 2.64 to 2.98 Å (of which 4 O are now 3.39 Å away), and lies 0.4 Å off the site, and 4 O atoms have moved 0.8 Å towards the defect's site. At a charge of 0, it has 4 O at 2.05 to 2.34 Å, where Ba had 9 O at 2.64 to 2.98 Å (of which 5 O are now 3.55 to 4.03 Å away), and lies 1.0 Å off the site.", "Where Zr has a partly filled d or f shell, its levels are less sure, since its structures and spins come from semilocal functionals, and a hybrid too can misplace such a shell. No run was made at a negative charge, since the search stops where PBEsol shows no level of the defect's own for more electrons, so such a state isn't ruled out.", "HSE06 often makes so wide a gap too narrow, by a few tenths of an eV or, in the widest, by over 2 eV, so levels may lie further from one edge or both than is given, and one just inside the true gap may be missed."]}, "run_times": {"this_property": ["Our DFT code, r²SCAN single point (17 atoms, 49 k-points): 16 s on 4 vCPUs (Intel Xeon Platinum 8124M).", "Our DFT code, HSE06 single point with band energies (17 atoms, 25 k-points, bands at 3 k-points): 31 s on 16 vCPUs (AMD EPYC).", "Our DFT code, r²SCAN single point with band energies (17 atoms, 81 k-points, bands at 4 k-points): 5 s on 16 vCPUs (AMD EPYC).", "Our DFT code, r²SCAN DFPT Γ-point phonons, permittivity and Born charges with their ground state (17 atoms, 49 k-points, further k-points of its own for the field's response): 30 s on 16 vCPUs (AMD EPYC).", "pydefect, finite-size charge corrections, 20 runs: 2 to 7 s each on 4 vCPUs, summing to 58 s.", "Its runs, timed or not, include those on the perfect crystal, and the semilocal search for the defect's structures."]}}